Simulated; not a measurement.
{"material": "amorphous SiO₂/largely crystalline HfO₂ with an oxide layer of 75% Al and 25% Po", "family": "dipole layers between amorphous silica and largely crystalline hafnia", "design": {"dopant": "Po", "codopant": "Al", "share": 75}, "added_cations_1e14_per_cm2": {"Al": 5.44, "Po": 1.81}, "method": "Learned potentials made this structure. NEP89 quenched the two films, and PET-MAD relaxed them, and then, with every mass set to 25 u, melted the middle of the stack at 5000 K, held it at 3200 K for 4.5 ps, cooled it to 1400 K in 9 ps and then to 100 K, and relaxed it. r²SCAN at 500 eV (PAW, Γ point, dipole correction) then relaxed it for up to 12 steps, towards 0.12 eV/Å. Atoms tagged 0 stayed where the potentials put them, and those tagged 2 moved as one body. The undoped stacks' and crystalline oxides' values were calculated beforehand in the DFT code, with the same PAW files. A threshold shift is the vacuum step of a blank, which is the same stack with a layer of HfO₂, less this stack's.", "check_against_measurements": "This method missed its check: for six elements, differences between mean shifts were 0.32 V off, where 0.25 was allowed and predicting no change gives 0.44. That supports a large change's direction, and not its size. The other quantities are unchecked. Measured with Al alone, in other stacks: +40 mV for each 10¹⁴/cm² (Suarez-Segovia et al., IEEE Electron Device Letters), and +0.12 V for 0.56 nm of its oxide (Zheng et al., IEEE Transactions on Electron Devices, 2022). No measured shift was compared for Po.", "limits": "There is no silicon channel, gate metal or fixed charge, and the layer was put at the interface by hand. The potentials have no explicit long-range electrostatics. PET-MAD's energies favour large dipoles more than r²SCAN's do, so it probably exaggerates differences between layers. The slab's free faces can set its gap. The melt's height is fixed by an assumed volume for each oxide, which the added thickness mostly repeats.", "note": "This is one small glass. Its step scatters from glass to glass by 0.6 to 1.2 V, depending on the layer, so only the mean of many is a prediction. A state's shares are as the DFT code divides it among the atoms, and another division would give other shares.", "zero_of_the_shifts": "The blank only adds HfO₂ to HfO₂, which should shift nothing, yet its vacuum step lies 0.26 ± 0.05 V from that of the stack with no layer, for an unknown cause. So the zero of these shifts is unsure by about that much, and those from the blank were mostly more negative than the measured ones.", "threshold_shift_of_all_cells_V": {"mean": -0.368, "standard_error": 0.079, "cells": 126, "mean_from_the_stack_with_no_layer": -0.106}, "r2SCAN": {"vacuum_step_hafnia_less_silica_eV": -0.786, "slab_gap_eV": 2.239, "highest_filled_state_shares": {"Si": 0.0, "O": 0.95, "Hf": 0.05, "Al": 0.0, "Po": 0.0}, "lowest_empty_state_shares": {"Si": 0.02, "O": 0.45, "Hf": 0.0, "Al": 0.0, "Po": 0.53}, "threshold_shift_V": -0.461, "largest_force_left_eV_per_angstrom": 0.118, "dopants": {"Al": {"effective_coordination_number": 4.06, "oxygen_bond_angstrom": 1.776, "share_of_its_oxygens_on_Si": 0.55, "share_of_its_oxygens_on_Hf": 0.55}, "Po": {"effective_coordination_number": 3.73, "oxygen_bond_angstrom": 2.089, "share_of_its_oxygens_on_Si": 0.33, "share_of_its_oxygens_on_Hf": 0.56}}, "Si_O_Si_bridges": 40, "oxygens_on_one_Si": 16, "O_O_bonds": 0}, "structure_from_the_learned_potentials": {"cell_angstrom": [10.5, 10.5, 29.0], "elements": "Si O O O O O O Si O Si O O Si O Si Si O O O O O O O Si O Si Si Si O Si O O Si O Si O O O Si Si O O O O O O Si Si O O O O O O Si Si O O O O O Si Si O O O O Si O Si O Si Hf O O Hf O O Hf Hf Hf O O Hf O O Hf O O O O O O Hf Hf O O Hf O O O O O O O O Hf O O Hf O O Hf Hf O O Hf O O O O O O Hf O Hf O O O Hf O O O Hf Hf Hf Hf O O O O O Hf Hf O O O Al Al Al Al O O Al O O Po O O O O O Al Po O", "tags": "111010101010111010011001010101100011111010010110000111001101001101000001211112221112221121212212111211121112221221221211222121111212212121212222111111111111111111111", "positions_angstrom": [[5.914, 6.832, 13.805], [1.533, 7.727, 11.678], [9.325, 2.152, 14.279], [4.388, 4.452, 6.316], [0.218, 5.625, 11.497], [7.135, 4.186, 6.249], [1.785, 0.626, 19.845], [8.097, 5.47, 6.625], [5.387, 3.784, 16.776], [2.338, 1.19, 6.06], [6.602, 1.159, 10.059], [5.652, 2.505, 7.693], [5.499, 7.734, 9.88], [6.815, 6.757, 10.101], [0.266, 1.77, 13.602], [0.326, 8.301, 8.685], [7.93, 9.932, 11.858], [5.387, 7.601, 8.294], [7.51, 8.94, 7.227], [5.534, 0.368, 12.331], [2.109, 6.135, 16.862], [2.685, 3.723, 8.028], [7.8, 0.941, 7.818], [1.237, 4.862, 12.567], [9.202, 10.196, 5.672], [6.413, 4.344, 11.956], [0.176, 9.542, 6.003], [2.657, 8.444, 10.711], [9.549, 5.746, 5.924], [3.541, 3.003, 11.565], [3.963, 8.4, 16.48], [5.148, 8.707, 6.032], [6.307, 1.23, 8.465], [0.181, 9.492, 7.617], [10.499, 7.277, 11.395], [7.444, 3.597, 12.91], [9.922, 7.89, 9.968], [3.998, 7.486, 10.478], [7.251, 5.387, 9.344], [5.132, 10.328, 6.288], [6.348, 6.0, 15.095], [1.743, 5.409, 6.088], [5.978, 4.854, 8.53], [2.604, 4.341, 11.851], [0.517, 6.892, 7.895], [3.252, 2.29, 10.073], [3.511, 8.57, 14.934], [0.481, 6.482, 6.321], [0.49, 7.967, 5.536], [2.345, 2.781, 5.603], [3.814, 0.568, 5.743], [5.974, 9.182, 10.323], [1.816, 8.657, 9.322], [0.377, 3.403, 12.627], [2.765, 4.144, 6.458], [6.256, 7.944, 6.963], [7.456, 4.411, 10.622], [3.09, 9.8, 11.401], [8.501, 5.274, 8.2], [5.081, 3.508, 11.536], [6.557, 0.323, 5.625], [7.849, 10.387, 6.556], [6.517, 10.416, 11.192], [9.03, 9.471, 14.293], [1.267, 0.123, 5.431], [0.755, 2.535, 9.476], [5.297, 0.058, 7.914], [2.272, 2.344, 8.774], [1.971, 1.234, 7.644], [5.749, 4.013, 7.139], [7.004, 6.656, 6.345], [8.312, 8.821, 13.021], [9.953, 2.16, 23.134], [4.634, 0.024, 18.969], [4.136, 5.456, 18.592], [0.327, 5.538, 19.471], [8.121, 3.748, 15.821], [3.556, 3.909, 23.561], [2.113, 7.408, 22.039], [4.704, 5.657, 23.127], [9.925, 2.648, 16.35], [7.166, 7.37, 19.995], [9.95, 5.482, 17.674], [9.952, 5.659, 23.142], [5.953, 5.658, 21.542], [5.995, 0.407, 23.508], [0.155, 2.239, 19.497], [9.504, 0.718, 16.296], [8.804, 7.41, 23.569], [3.914, 2.435, 18.845], [8.807, 0.416, 23.569], [6.558, 1.425, 17.577], [8.805, 3.908, 23.564], [4.702, 9.155, 23.132], [8.953, 7.218, 17.558], [0.703, 9.153, 21.557], [6.294, 1.824, 14.792], [8.455, 0.31, 17.992], [6.602, 3.867, 19.77], [0.746, 3.911, 23.507], [1.842, 7.198, 19.823], [3.728, 1.592, 16.283], [1.882, 4.115, 19.512], [3.231, 9.156, 21.745], [9.806, 7.415, 19.396], [9.955, 9.161, 17.574], [3.165, 7.406, 18.087], [8.483, 2.16, 21.745], [0.747, 0.409, 23.507], [7.369, 7.41, 22.035], [5.886, 5.772, 12.539], [3.555, 7.407, 23.56], [9.954, 9.159, 23.144], [6.038, 5.805, 19.367], [8.482, 9.162, 21.758], [3.227, 5.658, 21.744], [2.853, 0.582, 18.089], [0.71, 2.158, 21.552], [1.141, 2.362, 17.697], [7.127, 0.449, 19.909], [0.701, 5.662, 21.555], [3.234, 2.156, 21.75], [5.996, 3.914, 23.507], [5.84, 2.014, 19.361], [3.556, 0.406, 23.563], [0.513, 9.107, 19.434], [9.781, 0.294, 19.553], [10.136, 7.389, 15.83], [1.185, 2.476, 14.91], [7.37, 0.41, 22.041], [9.076, 2.336, 18.162], [8.481, 5.661, 21.754], [5.995, 7.404, 23.503], [6.076, 9.136, 19.396], [7.366, 3.911, 22.035], [0.096, 9.494, 15.529], [4.702, 2.158, 23.14], [7.189, 5.954, 17.677], [5.956, 2.164, 21.557], [4.81, 7.618, 19.202], [0.746, 7.41, 23.517], [5.956, 9.154, 21.55], [2.118, 3.907, 22.034], [2.119, 0.406, 22.036], [7.407, 9.021, 17.899], [1.716, 0.046, 16.424], [2.194, 9.142, 18.364], [3.86, 0.225, 12.625], [7.658, 2.727, 14.371], [5.482, 2.054, 16.25], [1.185, 6.598, 15.395], [3.206, 1.883, 12.696], [10.288, 1.19, 12.022], [2.398, 1.007, 15.105], [0.959, 0.314, 14.01], [9.389, 7.714, 12.451], [3.093, 3.956, 17.681], [9.846, 3.961, 20.084], [6.959, 8.02, 13.425], [4.449, 7.596, 13.998], [1.893, 8.171, 14.891], [1.287, 5.512, 14.016], [6.772, 4.846, 16.319], [9.832, 2.775, 10.894], [3.538, 10.137, 14.32]]}, "structure_after_r2SCAN": {"cell_angstrom": [10.5, 10.5, 29.0], "elements": "Si O O O O O O Si O Si O O Si O Si Si O O O O O O O Si O Si Si Si O Si O O Si O Si O O O Si Si O O O O O O Si Si O O O O O O Si Si O O O O O Si Si O O O O Si O Si O Si Hf O O Hf O O Hf Hf Hf O O Hf O O Hf O O O O O O Hf Hf O O Hf O O O O O O O O Hf O O Hf O O Hf Hf O O Hf O O O O O O Hf O Hf O O O Hf O O O Hf Hf Hf Hf O O O O O Hf Hf O O O Al Al Al Al O O Al O O Po O O O O O Al Po O", "tags": "111010101010111010011001010101100011111010010110000111001101001101000001211112221112221121212212111211121112221221221211222121111212212121212222111111111111111111111", "positions_angstrom": [[5.954, 6.693, 13.647], [1.568, 7.719, 11.638], [9.359, 1.92, 14.08], [4.388, 4.452, 6.316], [0.27, 5.594, 11.37], [7.135, 4.186, 6.249], [1.85, 0.45, 19.579], [8.097, 5.47, 6.625], [5.433, 3.607, 16.496], [2.338, 1.19, 6.06], [6.651, 1.134, 10.05], [5.652, 2.505, 7.693], [5.527, 7.7, 9.875], [6.845, 6.732, 10.088], [0.304, 1.54, 13.441], [0.326, 8.301, 8.685], [8.004, 9.876, 11.793], [5.387, 7.601, 8.294], [7.51, 8.94, 7.227], [5.595, 0.276, 12.29], [2.131, 5.906, 16.711], [2.685, 3.723, 8.028], [7.8, 0.941, 7.818], [1.215, 4.738, 12.43], [9.202, 10.196, 5.672], [6.453, 4.17, 11.848], [0.176, 9.542, 6.003], [2.69, 8.403, 10.651], [9.549, 5.746, 5.924], [3.558, 2.885, 11.522], [4.034, 8.206, 16.308], [5.148, 8.707, 6.032], [6.307, 1.23, 8.465], [0.181, 9.492, 7.617], [10.547, 7.238, 11.351], [7.516, 3.35, 12.707], [9.932, 7.906, 9.965], [4.031, 7.434, 10.469], [7.266, 5.37, 9.325], [5.132, 10.328, 6.288], [6.428, 5.887, 14.933], [1.743, 5.409, 6.088], [5.978, 4.854, 8.53], [2.606, 4.206, 11.771], [0.517, 6.892, 7.895], [3.265, 2.189, 10.037], [3.552, 8.38, 14.78], [0.481, 6.482, 6.321], [0.49, 7.967, 5.536], [2.345, 2.781, 5.603], [3.814, 0.568, 5.743], [6.027, 9.149, 10.267], [1.845, 8.61, 9.27], [0.301, 3.329, 12.454], [2.765, 4.144, 6.458], [6.256, 7.944, 6.963], [7.478, 4.322, 10.527], [3.154, 9.777, 11.272], [8.501, 5.274, 8.2], [5.103, 3.361, 11.457], [6.557, 0.323, 5.625], [7.849, 10.387, 6.556], [6.582, 10.361, 11.149], [8.971, 9.348, 14.255], [1.267, 0.123, 5.431], [0.749, 2.59, 9.434], [5.297, 0.058, 7.914], [2.272, 2.344, 8.774], [1.971, 1.234, 7.644], [5.749, 4.013, 7.139], [7.004, 6.656, 6.345], [8.325, 8.724, 12.941], [10.018, 1.963, 22.88], [4.717, -0.194, 18.729], [4.207, 5.236, 18.349], [0.393, 5.328, 19.222], [8.16, 3.575, 15.589], [3.62, 3.712, 23.307], [2.178, 7.21, 21.785], [4.769, 5.46, 22.873], [9.971, 2.513, 16.168], [7.247, 7.167, 19.728], [9.981, 5.255, 17.43], [10.017, 5.462, 22.889], [6.018, 5.461, 21.288], [6.06, 0.21, 23.254], [0.21, 2.06, 19.261], [9.621, 0.559, 16.125], [8.869, 7.213, 23.316], [3.988, 2.238, 18.602], [8.872, 0.219, 23.315], [6.609, 1.241, 17.334], [8.87, 3.711, 23.31], [4.767, 8.958, 22.879], [8.98, 7.015, 17.364], [0.768, 8.955, 21.304], [6.339, 1.614, 14.575], [8.513, 0.122, 17.766], [6.663, 3.666, 19.517], [0.812, 3.714, 23.253], [1.91, 6.986, 19.586], [3.77, 1.43, 16.07], [1.961, 3.912, 19.304], [3.296, 8.959, 21.491], [9.884, 7.2, 19.164], [10.002, 8.962, 17.37], [3.232, 7.179, 17.912], [8.548, 1.963, 21.491], [0.812, 0.212, 23.253], [7.434, 7.212, 21.782], [5.938, 5.591, 12.427], [3.62, 7.21, 23.306], [10.019, 8.962, 22.89], [6.085, 5.604, 19.137], [8.547, 8.964, 21.504], [3.292, 5.461, 21.49], [2.966, 0.356, 17.878], [0.775, 1.961, 21.298], [1.165, 2.29, 17.439], [7.2, 0.247, 19.649], [0.766, 5.465, 21.302], [3.299, 1.959, 21.497], [6.061, 3.717, 23.254], [5.909, 1.824, 19.126], [3.621, 0.208, 23.31], [0.571, 8.915, 19.192], [9.85, 0.106, 19.315], [10.159, 7.204, 15.636], [1.233, 2.287, 14.674], [7.435, 0.213, 21.787], [9.102, 2.162, 17.948], [8.546, 5.463, 21.5], [6.06, 7.207, 23.249], [6.153, 8.923, 19.158], [7.432, 3.714, 21.782], [0.143, 9.308, 15.372], [4.767, 1.96, 22.886], [7.239, 5.748, 17.457], [6.021, 1.967, 21.303], [4.865, 7.416, 19.021], [0.811, 7.213, 23.263], [6.021, 8.956, 21.296], [2.182, 3.71, 21.781], [2.184, 0.209, 21.783], [7.469, 8.825, 17.648], [1.768, -0.131, 16.247], [2.27, 8.932, 18.164], [3.926, 0.114, 12.543], [7.71, 2.507, 14.189], [5.528, 1.876, 16.024], [1.204, 6.411, 15.267], [3.256, 1.762, 12.657], [10.441, 1.045, 11.825], [2.432, 0.833, 14.93], [0.992, 0.087, 13.836], [9.441, 7.634, 12.423], [3.141, 3.737, 17.465], [9.905, 3.769, 19.85], [6.956, 7.897, 13.215], [4.475, 7.414, 13.821], [1.943, 7.97, 14.755], [1.282, 5.336, 13.894], [6.815, 4.664, 16.099], [9.795, 2.616, 10.804], [3.575, 9.943, 14.176]]}, "run_times": ["melt and quench of 2 cells with the learned potential PET-MAD, 64 runs (165 atoms): 3,810 to 7,407 s each on 4 vCPUs (AMD EPYC).", "r²SCAN relaxation, 127 runs (165 atoms): 298 to 1,766 s each on 16 vCPUs (AMD EPYC, Intel Xeon).", "HSE06 single point, 4 runs (165 atoms): 636 to 881 s each on 16 vCPUs (AMD EPYC, Intel Xeon)."]}